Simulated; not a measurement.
{"formula": "Cs2AgRhBr6", "space_group": "Fm-3m", "property": "refractive index and optical absorption", "method": {"name": "r²SCAN+rVV10 by independent particles, moved to HSE06's gap, without excitons, local fields, phonons or spin–orbit coupling", "program": "dft"}, "notes": ["The onsets share the error of HSE06's gap. In our tests on 13 compounds of Ru, Rh or Os without moments, to which it gave under 2.3 eV, HSE06's gap was always wider than the measured one, by 0.35 eV on average.", "The remaining notes are on the crystal's structure and ground state.", "r²SCAN+rVV10 puts Cu's and Ag's filled d levels too high, so such a compound's gap is typically 1 to 2 eV too narrow, and can close."], "caution": "Some of these results are doubtful; see the notes after them.", "structure": {"cell": {"a": 10.606}, "sites": [["Cs", "8c", 0.25, 0.25, 0.25], ["Ag", "4a", 0, 0, 0], ["Rh", "4b", 0.5, 0.5, 0.5], ["Br", "24e", 0.2626, 0, 0]], "relaxed_in": "r²SCAN+rVV10", "starting_structure": "a calculated one from the Alexandria database"}, "values": {"refractive_index_at_long_wavelengths": 2.32, "electronic_permittivity": 5.39, "refractive_index_at_589_nm": 2.67, "abbe_number": null, "onset_of_direct_absorption_at_1_per_μm_eV": 2.34, "onset_above_band_gap_eV": 0.8, "onset_of_direct_absorption_at_10_per_μm_eV": 2.83, "direct_absorption_at_589_nm_per_μm": 0.12, "efficiency_of_an_ideal_solar_cell_0.5_μm_thick_by_direct_absorption_percent": 10.5}, "ground_state": {"method": "r²SCAN+rVV10", "program": "dft", "energy_above_hull_meV_per_atom": 10, "magnetic_order": "none"}, "notes_on_the_results": {"notes": ["The shift to HSE06's gap, of 1.08 eV, is probably set by d or f levels. It would then be false for the other transitions, and this spectrum far from the real one.", "Every transition is moved up by 1.08 eV, which makes the least direct gap 1.69 eV, as in HSE06. The band gap in HSE06 is 1.54 eV, and without phonons nothing is absorbed between the two.", "The transition across r²SCAN+rVV10's least direct gap, at X, is forbidden or nearly so: its Kane energy 2|p|²/m is under 0.01 eV. The first transition at that point whose mean Kane energy is 1 eV or more lies 1.12 eV higher.", "Direct absorption that is under 1 per μm, but can still matter in a thick piece, begins at the least direct gap of 1.69 eV.", "Up to 9 eV, the mean ε₂, smoothed by 0.1 eV, has peaks of 14 at 3.1 eV and 1.0 at 6.9 eV.", "Light of 589 nm lies above the direct gap, so the index there is the real part of a complex one, which we haven't tested and which can change fast with the wavelength. The index rises by 0.4576 from 656 to 486 nm, for an Abbe number of 3.6, which doesn't count, since the crystal absorbs at or near those wavelengths.", "Sunlight (AM1.5G) offers 27.7 mA/cm² above the band gap of 1.54 eV, of which a film 500 nm thick on a mirror, with no reflection at its front, absorbs 9.4 by direct transitions. With only the radiative loss of a perfect absorber with that gap, a film's efficiency would be 10.5%. That is as uncertain as the absorption near the edge.", "The shift exceeds the gap that it corrects, so the strength of the absorption near the edge is uncertain.", "Spin–orbit coupling, which is left out, narrows the least direct gap by 0.13 eV, and may move the onsets by as much."], "on_the_method": {"known_error": "In our test on pyrite, in which so large a shift was set by d levels, this method put the edge of absorption over 1 eV too high."}}, "run_times": {"this_property": ["HSE06 single point (10 atoms, 4×4×4 k-mesh): 16 s on 16 vCPUs (Intel Xeon).", "r²SCAN+rVV10 single point with independent-particle optics (10 atoms, 5×5×5 k-mesh, 106 bands, k·p interpolation between the k-points): 45 s on 4 vCPUs (Intel Xeon).", "r²SCAN+rVV10 single point with independent-particle optics (10 atoms, 5×5×5 k-mesh, 1 k-point for the optics, 22 empty bands): 28 s on 4 vCPUs (Intel Xeon).", "Together these used 9.1 vCPU-minutes."]}}